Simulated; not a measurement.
{"material": "amorphous Al₅₀Ba₂₄Si₁₈La₈ oxynitride with 22% N", "nominal_atomic_percent": {"Al": 21.51, "Ba": 10.33, "La": 3.44, "N": 12.53, "O": 44.44, "Si": 7.74}, "how_its_cells_were_made": "The learned potential PET-MAD-S 1.6 cooled 6 melts of about 99 atoms (starting temperature 3800 to 4200 K) at 84 to 91 K/ps, with its pressure corrected to DFT's, to 45% of their starting temperature, and then to 300 K in a few ps. VASP, in r²SCAN+rVV10 without spin, then relaxed each glass's atoms and volume at 0 K. Springs kept the hot anions from pairing. So fast a quench leaves more disorder than a real glass has, and the composition may really crystallise or unmix.", "cell": "Number 2 of 6. One cell's values scatter about the glass's.", "atoms_in_the_cell": {"Al": 21, "Ba": 10, "La": 4, "N": 13, "O": 44, "Si": 8}, "structure": {"method": "A learned potential's quench, last relaxed in r²SCAN+rVV10 by our DFT code.", "cubic_cell_side_angstrom": 11.52, "positions_angstrom": {"Al": [[2.17, 11.05, 6.5], [8.26, 4.29, 8.88], [4.14, 6.07, 6.74], [2.41, 9.22, 3.76], [8.78, 9.07, 7.16], [2.21, 6.47, 8.48], [7.09, 6.38, 6.77], [11.05, 4.79, 10.26], [9.24, 2.26, 3.76], [0.13, 4.14, 3.98], [2.25, 9.48, 9.23], [3.55, 3.78, 4.54], [7.42, 1.49, 9.22], [1.16, 6.95, 5.45], [5.53, 5.89, 9.45], [5.2, 8.79, 10.35], [10.02, 10.49, 9.84], [2.81, 1.89, 6.59], [2.84, 9.05, 0.62], [0.82, 7.01, 10.55], [11.13, 2.59, 1.37]], "Ba": [[9.72, 7.77, 4.19], [6.29, 2.1, 6.1], [0.12, 4.12, 7.08], [7.87, 0.32, 0.84], [2.04, 5.88, 2.12], [2.59, 1.06, 3.26], [5.22, 9.87, 6.6], [10.46, 0.6, 6.76], [6.29, 7.82, 1.97], [4.18, 0.45, 9.89]], "La": [[2.99, 3.79, 9.75], [8.63, 7.36, 9.71], [0.28, 10.53, 0.98], [8.97, 4.74, 1.25]], "N": [[1.2, 5.35, 9.63], [2.33, 9.92, 2.16], [11.02, 3.11, 11.11], [1.16, 7.95, 8.98], [1.32, 10.2, 7.78], [3.95, 5.96, 8.59], [10.71, 6.44, 11.25], [10.21, 9.4, 8.26], [8.54, 0.0, 9.66], [6.32, 0.3, 8.23], [6.56, 4.0, 1.3], [6.48, 1.96, 10.74], [9.96, 9.2, 11.15]], "O": [[8.77, 5.51, 3.46], [7.88, 4.35, 10.61], [7.52, 5.01, 5.81], [6.35, 10.14, 10.47], [3.86, 2.19, 5.22], [7.73, 3.13, 4.07], [7.44, 9.26, 8.3], [0.5, 1.16, 1.81], [2.55, 3.22, 7.64], [2.82, 10.21, 5.09], [1.4, 1.01, 5.87], [10.54, 2.98, 4.71], [1.82, 1.83, 10.32], [4.2, 3.66, 2.89], [6.5, 11.28, 4.86], [4.54, 5.94, 1.66], [0.07, 5.75, 4.77], [2.07, 7.6, 4.13], [6.2, 5.33, 3.54], [8.97, 0.62, 4.32], [9.84, 5.07, 8.93], [8.02, 9.88, 3.11], [8.72, 9.99, 5.68], [10.93, 8.23, 1.98], [2.13, 10.13, 10.88], [5.29, 4.41, 10.39], [11.29, 2.13, 8.56], [1.82, 3.78, 4.25], [6.18, 7.33, 10.23], [3.5, 0.41, 7.3], [2.27, 6.41, 6.69], [11.41, 4.14, 2.23], [8.51, 7.39, 6.84], [5.54, 7.16, 6.5], [4.01, 9.28, 9.12], [8.56, 7.22, 0.9], [4.54, 8.87, 0.43], [0.12, 8.11, 6.3], [1.96, 7.57, 0.22], [4.33, 4.85, 5.59], [11.16, 0.26, 10.48], [7.05, 5.59, 8.41], [8.02, 2.76, 8.16], [9.46, 2.31, 2.0]], "Si": [[10.09, 7.83, 0.65], [0.18, 1.82, 10.1], [6.48, 3.57, 11.2], [7.16, 10.67, 9.12], [7.57, 4.74, 4.23], [7.98, 10.82, 4.42], [0.25, 8.88, 7.77], [5.35, 4.67, 2.26]]}}, "density": {"method": "The volume that VASP's r²SCAN+rVV10 gave after the learned potential's quench.", "known_error": "It was 4% from the measured density (root mean square) in 45 oxide glasses and dense films.", "g_per_cm3": 3.92}, "thermal_conductivity": {"method": "Calculated by the harmonic theory of Allen and Feldman, in r²SCAN+rVV10 without spin, by our plane-wave PAW DFT code. That relaxed the cell's atoms again at its volume, to 0.003 eV/Å, and found its force constants by perturbation theory, at 500 eV and Γ. They were interpolated to 4×4×4 wavevectors, with the long-ranged forces of the Born charges. A mode's diffusivity sums its couplings to the others by the heat flux, and we gave that sum's delta function a Gaussian's standard deviation of 1.3 meV, which is four spacings of the lower half of the modes. The modes have Bose–Einstein statistics, and the structure is frozen at every temperature. Anharmonicity, the long free paths of sound waves, any electrons' heat and a film's interfaces are left out.", "known_error": "It usually reads low, and it failed its check on films. For about 55 bulk oxide glasses at room temperature, it gave a median 0.8 of the measured value, and 0.65 to 1.1 for eight in ten. About a quarter of those were measured as diffusivities, which we multiplied by our own heat capacities. For 19 oxide and nitride films the median was 0.8 too, but that range was 0.5 to 1.6, and it predicted the changes between one laboratory's films no better than assuming none. In–Zn and In–Ga–Zn oxides read 0.45 to 0.75, and no oxide of Hf or Zr could be checked. Other temperatures are nearly unchecked, and the cold values can be much lower still, as Si₃N₄'s was at 100 K.", "at_300_k_w_per_m_k": 0.684, "along_x_y_and_z_at_300_k_w_per_m_k": [0.629, 0.742, 0.681], "by_temperature_w_per_m_k": {"100 K": 0.338, "150 K": 0.472, "200 K": 0.567, "250 K": 0.635, "300 K": 0.684, "400 K": 0.747, "500 K": 0.784, "600 K": 0.807}}, "dielectric_response": {"method": "Perturbation theory in r²SCAN+rVV10 by our DFT code, on a shifted 2×2×2 mesh, with the ions' part from the harmonic modes at Γ. One soft mode can dominate that part in a cell.", "known_error": "These weren't themselves checked against measurements. In 356 oxide cells both constants were a median 2% above those of a method in VASP, whose static constant erred by about 25% against measured oxides. That one was 1.6 to 1.8 times too high for five of nine films with much La or Zr, and only 0.4 to 0.6 of the four highest measured constants, those of Nb₂O₅, SrTa₂O₆, LaLuO₃ and a bismuth borate.", "electronic_dielectric_constant": 3.18, "static_dielectric_constant": 10.3, "mean_born_charges_e": {"Al": 2.49, "Ba": 2.66, "La": 3.76, "N": -2.33, "O": -1.99, "Si": 2.96}}, "run_times": ["r²SCAN+rVV10 relaxation, perturbation theory with a field and Allen–Feldman sums in our DFT code (100 atoms): 457 s on 16 vCPUs (AMD EPYC)."]}